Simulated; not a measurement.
{"formula": "Mg5CdO6", "space_group": "C2/m", "property": "point defect", "of": {"defect": "Li on Mg's site", "site": ["Mg", "4h", 0, 0.1675, 0.5]}, "method": {"name": "HSE06 supercell at one k-point, with the atoms held where r²SCAN left them after a search in PBEsol, and corrected for its size", "program": "VASP 6.6.1, with our DFT code for the band gap and the permittivities, and pydefect 0.10.1 for the correction"}, "notes": ["Only the nearest neighbours are listed, so longer bonds may be left out.", "The remaining notes are on the crystal's structure and ground state.", "The gap in r²SCAN is typically 20 to 30% too narrow, by our tests."], "caution": "Some of these results are doubtful; see the notes after them.", "values": {"host_band_gap_eV": 4.55, "stable_charges": [0, -1], "transition_levels": [{"charges": "0/-1", "above_valence_band_eV": null, "below_conduction_band_eV": null}]}, "structure": {"cell": {"a": 5.284, "b": 9.145, "c": 5.275, "beta": 109.63}, "sites": [["Mg", "2a", 0, 0, 0], ["Mg", "4g", 0, 0.3331, 0], ["Mg", "4h", 0, 0.1675, 0.5], ["Cd", "2d", 0, 0.5, 0.5], ["O", "4i", 0.2371, 0, 0.7657], ["O", "8j", 0.2373, 0.1761, 0.2434]], "relaxed_in": "r²SCAN", "starting_structure": "a calculated one from the Alexandria database"}, "ground_state": {"method": "r²SCAN", "program": "our DFT code", "energy_above_hull_meV_per_atom": 55, "magnetic_order": "none"}, "notes_on_the_results": {"notes": ["Charges from +1 to −1 were calculated, in a supercell of 96 atoms whose images lie 10.6 Å apart. There, at one mean-value k-point, away from Γ, VASP relaxed eleven defect structures with PBEsol, and then, with r²SCAN, the best at each charge that the defect held. A relaxation stops, often at its first step in the second functional, once it is predicted to gain under 4 meV more in the first or 8 meV in the second, and that gain is counted. One that runs out of steps may have up to 50 meV left. The size correction (after Kumagai and Oba) uses a static permittivity of 12.3 to 13.0 by axis. Of three sites it is on the one that is lowest at a charge of −1, by 0.05 and 0.07 eV in PBEsol. Its other charges were started only there, and on another site its levels may differ.", "VASP then ran HSE06 on three of the defect's structures and on the perfect cell, with the atoms held. Those are the states that were stable in r²SCAN or might become so, and the hybrid hasn't tested any other charge. The valence-band top is the perfect cell's highest level, moved by r²SCAN's step from its k-point to the true top, and the gap of 4.6 eV is HSE06's by our DFT code.", "A carrier is widely spread in the hybrid. In so small a cell its exchange with itself and the size correction then make its level too deep, so that isn't settled. In our tests such acceptors came out 0.15 to 0.35 eV deeper than measured.", "As the Fermi level rises through the gap, the defect's charge goes from 0 to −1. (0/−1) isn't settled, and came out 0.06 eV above the valence-band top and 4.49 eV below the conduction-band bottom. No positive state was found to be stable in the gap (though the crossing (+1/0) lies only 0.01 eV inside the valence band).", "Counting from the valence-band top, the study from r²SCAN's energies, in the same gap, has (0/−1) not settled.", "At a charge of −1, it has 6 O at 2.18 to 2.28 Å, where Mg had 6 O at 2.13 to 2.17 Å. At a charge of 0, with one unpaired electron and 38% of the atoms' spin on four O, it has 6 O at 2.18 to 2.27 Å, where Mg had 6 O at 2.13 to 2.17 Å.", "At a charge of +1, HSE06 leaves a force of 0.9 eV/Å, net of any in the perfect cell, on an atom of a localised state that misses being stable by 0.01 eV, so that state might gain up to some tenths of an eV by relaxing. At a charge of 0 a carrier has a wide orbital, which in so small a cell gains up to 0.14 eV too much by exchange with itself, so it may be bound that much less. At a charge of 0 the structure wasn't relaxed in the hybrid, and may spread the hole too far in so polar a crystal, so its level may be deeper.", "HSE06 often makes so wide a gap too narrow, by a few tenths of an eV or, in the widest, by over 2 eV, so levels may lie further from one edge or both than is given, and one just inside the true gap may be missed."], "on_the_method": {"known_error": "Only two deep acceptors' levels were checked, which were 0.06 and 0.13 eV deeper than measured."}}, "run_times": {"this_property": ["Our DFT code, r²SCAN single point (12 atoms, 100 k-points): 6 s on 4 vCPUs (AMD EPYC).", "Our DFT code, HSE06 single point with band energies (12 atoms, 36 k-points, bands at 1 k-point): 17 s on 16 vCPUs (AMD EPYC).", "Our DFT code, r²SCAN single point with band energies (12 atoms, 180 k-points, bands at 4 k-points): 9 s on 4 vCPUs (AMD EPYC).", "Our DFT code, r²SCAN DFPT Γ-point phonons, permittivity and Born charges with their ground state (12 atoms, 100 k-points, further k-points of its own for the field's response): 24 s on 16 vCPUs (AMD EPYC).", "pydefect, finite-size charge corrections, 17 runs: 2 to 3 s each on 4 vCPUs, summing to 43 s.", "Its runs, timed or not, include those on the perfect crystal, and the semilocal search for the defect's structures."]}}